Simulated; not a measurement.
{"formula": "Nb2MnNi3", "space_group": "P6_3/mmc", "property": "magnetic ground state among collinear orders", "method": {"name": "r²SCAN", "program": "dft", "known_error": "On metals of V to Ni other than oxides and halides in our tests, it told rightly whether a magnet has a net moment or is an antiferromagnet in 82 of 96, made strong magnets' net moments 14% too large on average, and gave moments to 13 of 22 that have no magnetic order. Its competing phases and elements may have used any of our builds. Put on one zero, their energies agreed within 0.13 meV per atom in nine of ten, but about one magnetic run in fifty ended in another state."}, "notes": ["The moments are spins alone, and a site's is that within a sphere whose radius is about 0.4 of its atom's shortest bond.", "The polarisation is averaged over about 0.1 eV.", "Moments that are too large can reverse the polarisation's sign, as they do in iron.", "In our tests r²SCAN made most magnetic metals' net moments too large, a few by over half. A weak moment can be several times too large, and even a large one may not be real."], "caution": "Some of these results are doubtful; see the notes after them.", "structure": {"cell": {"a": 4.855, "c": 7.775}, "sites": [["Nb", "4f", "1/3", "2/3", 0.0639], ["Mn", "2a", 0, 0, 0], ["Ni", "6h", 0.8288, 0.6576, 0.25]], "relaxed_in": "r²SCAN", "starting_structure": "a calculated one from the Alexandria database"}, "values": {"magnetic_order": "ferromagnetic", "kind_of_order_is_decided_in_this_method": true, "net_moment_μB_per_formula_unit": 2.56, "magnetisation_T": 0.38, "site_moments_μB": {"Nb": -0.47, "Mn": 3.12, "Ni": 0.28}, "spin_polarisation_at_fermi_level_percent": 30, "list_of_orders": [{"order": "parallel spins", "energy_meV_per_magnetic_atom": 0}, {"order": "spins opposed in none of the Mn–Mn pairs at 3.89 Å and 1/3 at 4.85 Å", "energy_meV_per_magnetic_atom": 11.9}, {"order": "spins opposed in none of the Mn–Mn pairs at 3.89 Å and 2/3 at 4.85 Å", "energy_meV_per_magnetic_atom": 33}, {"order": "spins opposed in all of the Mn–Mn pairs at 3.89 Å and none at 4.85 Å", "energy_meV_per_magnetic_atom": 63}]}, "ground_state": {"method": "r²SCAN", "program": "dft", "energy_above_hull_meV_per_atom": 53}, "notes_on_the_results": {"notes": ["By their coarse meshes of k-points, the list's energies can be several meV off.", "The opposed moments on Nb are too small to count in the order's name, and over 0.5 μB they would make it ferrimagnetic.", "This is the lowest state found from eight collinear starts. The list's distances and energies, per Mn, are from rougher runs with fewer k-points, on the structure relaxed from parallel spins. With the two compared states relaxed and with the full k-points, the best other state lies 9.8 meV per Mn higher. The best other state turns over less often than the simplest orders do, as with two layers up and two down, or unevenly, as with one spin in four. Against parallel spins, the lowest of the simplest lies at +29 meV per Mn with the full k-points. The list leaves out further states, from +88 up."]}}